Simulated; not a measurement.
{"formula": "AgCuCdSnSe4", "space_group": "I-4", "property": "effective masses", "method": {"name": "HSE06 with spin–orbit coupling and without phonons, as the bare bands' conductivity masses, averaged over each edge's carriers at 300 K", "program": "dft"}, "notes": ["The remaining notes are on the crystal's structure and ground state.", "r²SCAN+rVV10 puts Cu's and Ag's filled d levels too high, so such a compound's gap is typically 0.6 to 1.1 eV too narrow, and can close."], "caution": "Some of these results are doubtful; see the notes after them.", "structure": {"cell": {"a": 5.824, "c": 12.162}, "sites": [["Ag", "2a", 0, 0, 0], ["Cu", "2c", 0, 0.5, 0.25], ["Cd", "2b", 0, 0, 0.5], ["Sn", "2d", 0, 0.5, 0.75], ["Se", "8g", 0.2362, 0.2599, 0.1341]], "relaxed_in": "r²SCAN+rVV10", "starting_structure": "a calculated one from the Open Quantum Materials Database"}, "values": {"electron_mass_mₑ": 0.091, "electron_mass_in_the_lightest_direction_mₑ": 0.084, "electron_mass_in_the_heaviest_direction_mₑ": 0.11, "electron_density_of_states_mass_mₑ": 0.081, "effective_density_of_conduction_states_at_300_K_per_cm3": 5.8e+17, "hole_mass_mₑ": 0.63, "hole_mass_in_the_lightest_direction_mₑ": 0.57, "hole_mass_in_the_heaviest_direction_mₑ": 0.83, "hole_density_of_states_mass_mₑ": 0.5, "effective_density_of_valence_states_at_300_K_per_cm3": 9e+18}, "ground_state": {"method": "r²SCAN+rVV10", "program": "dft", "energy_above_hull_meV_per_atom": 24, "magnetic_order": "none"}, "notes_on_the_results": {"notes": ["Electrons at 300 K, from the DFT code's levels in HSE06, with spin–orbit coupling. The sums are on a k-mesh of 70,560 points, which is filled where there are carriers. HSE06's levels were found at 44 distinct points, and give a gap of 0.53 eV. The electrons lie in one valley at Γ.", "Over all their valleys, the conductivity mass is 0.084 mₑ in the ab plane and 0.11 along c, with a harmonic mean of 0.091. The density-of-states mass is 0.081 mₑ, and so the complexity factor is 0.9, which is that mass over the conductivity mass's harmonic mean in all three directions, both unrounded, to the power 3/2. Among the calculated states within 0.1 eV of the edge, the next band lies at least 2.10 eV higher at the same wavevector.", "By our limits, HSE06 was made self-consistent on a thinned k-mesh here. In our tests such a mesh left light masses up to 7% off where the direct gap was under 0.8 eV.", "The least direct gap is only 0.53 eV. Light masses often go nearly as that gap, and then share HSE06's error in it. Their mean at 300 K can be well above the mass at the edge itself.", "Holes at 300 K, from the DFT code's levels in HSE06, with spin–orbit coupling. The sums are on a k-mesh of 18,816 points, which is filled where there are carriers. HSE06's levels were found at 261 distinct points, and give a gap of 0.53 eV. The holes lie in one valley at Γ.", "Over all their valleys, the conductivity mass is 0.57 mₑ in the ab plane and 0.83 along c, with a harmonic mean of 0.63. The density-of-states mass is 0.50 mₑ, and so the complexity factor is 0.7, which is that mass over the conductivity mass's harmonic mean in all three directions, both unrounded, to the power 3/2. Among the calculated states within 0.1 eV of the edge, the next band lies at least 0.08 eV lower at the same wavevector.", "These values aren't quite converged: between two k-meshes the masses differ by up to 6%, and the complexity factors by up to 8%."], "on_the_method": {"known_error": "We have no test on so narrow a gap, and in our tests on 15 crystals without moments and with gaps over 1 eV, HSE06's electron masses were typically 10% from the measured ones, while holes' are less sure."}}, "run_times": {"this_property": ["HSE06 single point (8 atoms, 75 k-points): 14 s on 16 vCPUs (AMD EPYC).", "HSE06 single point (8 atoms, 75 k-points): 45 s on 16 vCPUs (AMD EPYC).", "HSE06 single point with band energies (8 atoms, 75 k-points, bands at 3 k-points): 35 s on 16 vCPUs (AMD EPYC).", "r²SCAN single point with band energies, 2 runs (8 atoms, 32 k-points, bands at 47 k-points): 18 s each on 4 vCPUs (AMD EPYC).", "HSE06+SOC single point with band energies, 42 runs (8 atoms, 32 k-points): from 2.9 min (bands at 7 k-points) to 5.9 min (bands at 10 k-points) on 16 vCPUs (AMD EPYC), summing to 2.7 h.", "Together these used 43 vCPU-hours."]}}